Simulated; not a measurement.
{"formula": "Mn2Pd4GaSn", "space_group": "R-3m", "property": "magnetic moments under pressure", "method": {"name": "r²SCAN, from cells of slightly less and more volume with the shape and atoms relaxed, at 0 K", "program": "dft", "known_error": "In our tests of r²SCAN on three strongly magnetic metals, the net moment's fall with pressure was within 12% of the measured one in two of them, but three times too small in YFe₂, and in 29 crystals whose d ln m/d ln V was 1 or more, another meta-GGA found no magnetic order in half, and typically differed by a factor of two in the rest."}, "notes": ["The values leave out spin–orbit coupling.", "The remaining notes are on the crystal's structure and ground state.", "r²SCAN can give a metal moments that are too large, or that the real one lacks, and can choose the wrong order."], "structure": {"cell": {"a": 4.435, "c": 21.824}, "sites": [["Mn", "6c", 0, 0, 0.2503], ["Pd", "6c", 0, 0, 0.1191], ["Pd", "6c", 0, 0, 0.3714], ["Ga", "3a", 0, 0, 0], ["Sn", "3b", 0, 0, 0.5]], "relaxed_in": "r²SCAN", "starting_structure": "a calculated one, made by putting other elements into a structure from the Materials Project or the Crystallography Open Database and relaxing it with the learned potential PET-OMat"}, "values": {"log_moment_slope_with_log_volume": 0.26, "hydrostatic_bulk_modulus_GPa": 145}, "ground_state": {"method": "r²SCAN", "program": "dft", "energy_above_hull_meV_per_atom": 9, "magnetic_order": "ferromagnetic"}, "notes_on_the_results": {"notes": ["With 2% less and more volume (steps of 0.02 in ln V), and the shape and atoms relaxed, in the same magnetic order, the pressure changes by +3.05 and −2.74 GPa, which is a bulk modulus of 145 GPa. Each 1% of volume changes a by 0.33% and c by 0.35%.", "The integral of the spin density's size, which is 1.18 μB per atom, changes by −0.52% when squeezed and by +0.51% when stretched, so d ln m/d ln V is 0.26. The net moment changes by −0.038 and +0.038 μB per formula unit."]}, "run_times": {"this_property": ["r²SCAN relaxation in a fixed cell, 7 runs (8 atoms, 864 k-points, spin-polarised): from 12 s (1 step) to 25 s (4 steps) on 16 vCPUs (AMD EPYC), summing to 2.3 min."]}}